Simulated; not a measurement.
{"formula": "Ba2AuIn", "space_group": "P2_1/m", "property": "optical response and colour of a metal", "method": {"name": "r²SCAN", "program": "dft", "known_error": "In our tests on 21 metals, its reflectance near 633 nm missed the measured one by 4 percentage points in the median, but by 19 to 28 in copper, TiN and AuAl₂, and in an earlier test by 38 in VN."}, "notes": ["The spectrum is that of independent particles, without local fields or spin–orbit coupling. The free electrons' damping isn't calculated, but taken as 0.1 eV. The transitions between bands are smeared by 0.1 eV, and their lifetimes, which would smooth peaks and dips, are left out.", "A reflectance is a flat surface's at normal incidence, and the colour is that of its mirror reflection in daylight. They and ε are means over polarisations. The film is free-standing and has that mean ε, and the sunlight is AM1.5G. The sphere is far smaller than the wavelength, and a value for a range is a mean over photon energy. The dip is the lowest clear local minimum from 390 to 750 nm, and its place is only rough.", "r²SCAN puts the filled d bands of Au too high, so any transitions from them begin too low, in a true metal by some tenths of an eV.", "The lowest plasmon is taken as the first energy at which ε₁ rises through zero with an ε₂ under 2, or under 5 if that zero is sharp. The strongest peak of energy loss can lie far higher. Over 8 eV ε₁ often grazes zero, so the plasmon can be many eV wide, and another zero could have counted. Its energy hasn't been tested against measurement."], "structure": {"cell": {"a": 6.37, "b": 5.079, "c": 9.548, "beta": 103.32}, "sites": [["Ba", "2e", 0.2148, 0.25, 0.4396], ["Ba", "2e", 0.7219, 0.25, 0.9195], ["Au", "2e", 0.1677, 0.25, 0.7826], ["In", "2e", 0.6663, 0.25, 0.2722]], "relaxed_in": "r²SCAN", "starting_structure": "a calculated one from the Alexandria database"}, "values": {"unscreened_plasma_energy_of_free_electrons_eV": 1.52, "least_unscreened_plasma_energy_over_polarisations_eV": 0.86, "polarisation_of_plasmon_and_onset": "in the direction in which the crystal conducts best", "lowest_plasmon_eV": 8.51, "interband_onset_eV": null, "reflectance_percent": {"450 nm": 36, "550 nm": 48, "633 nm": 51, "650 nm": 52}, "permittivity_at_633_nm": {"ε1": -2.8, "ε2": 11}, "dip_in_reflectance": {"wavelength_nm": 420, "reflectance_percent": 31}, "interband_ε2": {"0.5 eV": 48, "0.75 eV": 43, "1 eV": 22, "1.25 eV": 20, "1.5 eV": 16, "2 eV": 11, "3 eV": 6.4, "5 eV": 5.0}, "plasmonic_quality_−ε1/ε2_at_633_nm": 0.24, "colour_CIELAB": {"L*": 74, "a*": -2, "b*": 12, "C*": 12}, "sunlight_absorbed_by_an_opaque_piece_percent": 48, "daylight_through_a_10_nm_film_percent": 41, "width_of_hyperbolic_range_eV": 0.0, "absorption_of_a_small_sphere_in_water_um2_per_um3": {"400 to 700 nm": 30, "700 to 1350 nm": 7.9}, "mean_interband_ε2_from_800_to_2500_nm": 29}, "ground_state": {"method": "r²SCAN", "program": "dft", "energy_above_hull_meV_per_atom": 61, "magnetic_order": "none"}, "notes_on_the_results": {"notes": ["The free electrons' plasma energy is 1.52 eV (2.2 along b, 1.2 at 47° from a and 0.9 at 34° from c). The plasmon is given for light polarised in the direction in which the crystal conducts best. That polarisation's ε₁ first rises through zero at 2.63 eV, but with an ε₂ of 7.2 that is too damped to count as a plasmon. The lowest zero that is sharp, or has little loss, is the plasmon at 8.51 eV.", "Up to 8 eV, the mean ε₂ of the transitions between bands has local peaks of 7.6 at 3.9 eV and 6.2 at 4.8 eV. For light polarised in the direction in which the crystal conducts best, the ε₂ of the transitions between bands is already over 1 at 0.3 eV, the lowest energy that is looked at, so no onset is given. A clear window, in which it stays under 1 just above the plasmon, is looked for only where the plasmon lies under 5 eV.", "At 633 nm, depending on the polarisation, the reflectance runs from 47 to 53%, a contrast of 6 points.", "Between 0.5 and 5 eV, a small sphere of it in water absorbs with its most prominent peak at 2.80 eV, where its cross-section for each volume is 41 μm² per μm³ and ε is −2.7 + 4.7i for the polarisation that absorbs most. By 5 eV that cross-section has risen further, to 104. The sphere's plasmon needs ε₁ near −3.5 and a small ε₂.", "From 3.05 eV to 4.82 eV, ε₁ is negative for one polarisation and positive for another, and that is the widest of several such stretches. But to count as hyperbolic it has to be larger in size than ε₂ in both, and no such range is 0.05 eV wide. Within that stretch it comes nearest at 4.00 eV, where ε is −4.4 + 8.3i at 24° from a and 3.3 + 6.3i at 37° from c."]}, "run_times": {"this_property": ["r²SCAN single point with independent-particle optics (8 atoms, 210 k-points, 105-point k-mesh for the optics, 153 bands, k·p interpolation between the k-points): 3.0 min on 4 vCPUs (Intel Xeon)."]}}